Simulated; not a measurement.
{"film": "amorphous In–Zn oxide (In:Zn = 1:5)", "defect": "none", "method": "Plane-wave PAW DFT in VASP 6.6.1, with the potentials In_d, Ga_d_GW, Zn, O and H, at 450 eV, in a periodic amorphous cell of about 72 metal atoms, made self-consistent at the one k-point (¼, ¼, ¼). Each run begins with a rough one in PBEsol, which in a charged cell gives a BRMIX warning, as it starts from neutral atoms. Every run is a single point at a structure that r²SCAN relaxed in our DFT code, in a cell that a learned potential had quenched. The O K edge is the absorption of X-rays by one O's 1s electron, in the dipole approximation, as the mean of three polarisations. The cell is made self-consistent, without spin, with a whole 1s electron or half of one taken from that O and from the cell, in the meta-GGA r²SCAN or LAK. With that density held, the empty levels are found at four special k-points. A line's energy is its level, plus the cost in total energy of the whole hole in the same functional, plus one constant for each method, which puts crystalline ZnO's highest peak at 537.6 eV, the median of seven published spectra, which span 1.1 eV. Lines are Gaussians, 1 eV wide at half height, and there are no vibrations or excitations of a second electron. Everything is for 528 to 548 eV. The edge is where the cross-section first reaches 0.25 Mb, the mean energy is weighted by it, and a peak is a maximum that stands out by 3% of the highest. An initial-state shift is the depth of r²SCAN's 1s level with no hole, less the mean in the perfect cell. The O were drawn at random. In, Ga and Zn count as bonded to O within 2.65, 2.35 and 2.5 Å, and to H within 2.45, 2.2 and 2.25, and H to O within 1.3.", "film's_making": "The film is modelled by 6 cubic, periodic and stoichiometric cells of 150 atoms, with no surface and no hydrogen of their own. A learned potential cooled each from a melt, at 30 K/ps from 1,900 to 700 K, at no pressure. Most compositions were cooled more slowly, but those like this one then tend to crystallise. 2 more of this film's cells were dropped for beginning to crystallise. r²SCAN relaxed the cells to zero pressure, though a cube keeps a shear stress of about 1 GPa, and aged them: it put a vacancy (neutral, and +2) or a proton at each O, or a hydride beside each metal atom, relaxed, undid that and relaxed again, and kept any form that was over 0.04 eV lower with no O–O or metal–metal bond. A wider search can still find lower ones. A sputtered or ALD film isn't made so, and its structure may differ.", "known_errors": "At three sites in r²SCAN with a whole hole, a 3×3×3 mesh in place of the four k-points changed the cross-section by 1% on average, and moved the edge and peaks by at most 0.1 eV, though a faint peak can come or go. No larger cell was tried, and no second code has repeated a spectrum.", "lab_check": "Six measured peaks of crystalline β-Ga₂O₃, In₂O₃ and Mg(OH)₂ were compared with our nearest ones. On the scale that we had fixed beforehand, from the highest peaks of ZnO and MgO, r²SCAN's with a whole hole were 1.0 eV off on average, or 30% of the peaks' spacing, which misses our bar of 15%. That matched different peaks of MgO, so after seeing the spectra we set the scale here on ZnO alone. On it the miss is 0.5 eV (15%) with a whole hole in either functional, which is no fresh test. Half a hole does as well on the oxides, but gives no separate first peak in the hydroxide. The heights weren't checked, and we found no measured spectrum of a film like these or of a defect.", "summary_of": "O K edges", "density_g/cm³": 5.92, "cells": 6, "the edge of an O drawn at random, in eV": {"values": 48, "mean": {"r²SCAN, whole hole": 531.84, "r²SCAN, half a hole": 531.65, "LAK, whole hole": 531.77}, "standard_deviation": {"r²SCAN, whole hole": 0.32, "r²SCAN, half a hole": 0.35, "LAK, whole hole": 0.32}, "least": {"r²SCAN, whole hole": 531.17, "r²SCAN, half a hole": 530.92, "LAK, whole hole": 531.12}, "most": {"r²SCAN, whole hole": 532.51, "r²SCAN, half a hole": 532.35, "LAK, whole hole": 532.44}, "mean_by_the_atom's_neighbours,_or_for_a_hydroxyl's_H_by_its_O's": {"In2Zn2 (6 values)": {"r²SCAN, whole hole": 531.68, "r²SCAN, half a hole": 531.44, "LAK, whole hole": 531.63}, "InZn2 (4 values)": {"r²SCAN, whole hole": 531.36, "r²SCAN, half a hole": 531.1, "LAK, whole hole": 531.31}, "InZn3 (20 values)": {"r²SCAN, whole hole": 531.82, "r²SCAN, half a hole": 531.63, "LAK, whole hole": 531.75}, "Zn4 (16 values)": {"r²SCAN, whole hole": 532.06, "r²SCAN, half a hole": 531.9, "LAK, whole hole": 531.96}}}, "the mean energy of an O drawn at random, in eV": {"values": 48, "mean": {"r²SCAN, whole hole": 538.57, "r²SCAN, half a hole": 538.77, "LAK, whole hole": 538.53}, "standard_deviation": {"r²SCAN, whole hole": 0.2, "r²SCAN, half a hole": 0.22, "LAK, whole hole": 0.2}, "least": {"r²SCAN, whole hole": 538.07, "r²SCAN, half a hole": 538.16, "LAK, whole hole": 538.06}, "most": {"r²SCAN, whole hole": 538.96, "r²SCAN, half a hole": 539.19, "LAK, whole hole": 538.93}, "mean_by_the_atom's_neighbours,_or_for_a_hydroxyl's_H_by_its_O's": {"In2Zn2 (6 values)": {"r²SCAN, whole hole": 538.56, "r²SCAN, half a hole": 538.72, "LAK, whole hole": 538.54}, "InZn2 (4 values)": {"r²SCAN, whole hole": 538.36, "r²SCAN, half a hole": 538.46, "LAK, whole hole": 538.33}, "InZn3 (20 values)": {"r²SCAN, whole hole": 538.63, "r²SCAN, half a hole": 538.82, "LAK, whole hole": 538.59}, "Zn4 (16 values)": {"r²SCAN, whole hole": 538.56, "r²SCAN, half a hole": 538.8, "LAK, whole hole": 538.5}}}, "film's_spectrum,_as_the_mean_of_48_O": {"cross-section_in_Mb_at_every_0.5_eV_from_528_eV": {"r²SCAN, whole hole": "0.00 0.00 0.00 0.00 0.01 0.02 0.07 0.17 0.32 0.50 0.67 0.79 0.86 0.90 0.88 0.82 0.79 0.78 0.80 0.79 0.75 0.70 0.65 0.60 0.56 0.52 0.50 0.47 0.45 0.44 0.42 0.42 0.40 0.38 0.36 0.35 0.34 0.34 0.34 0.34 0.34", "r²SCAN, half a hole": "0.00 0.00 0.00 0.01 0.02 0.06 0.13 0.23 0.36 0.51 0.65 0.76 0.86 0.90 0.90 0.89 0.89 0.92 0.95 0.96 0.92 0.86 0.82 0.76 0.71 0.67 0.63 0.60 0.57 0.55 0.54 0.52 0.49 0.45 0.43 0.41 0.40 0.39 0.39 0.38 0.38", "LAK, whole hole": "0.00 0.00 0.00 0.00 0.01 0.03 0.08 0.19 0.34 0.52 0.68 0.79 0.85 0.88 0.85 0.79 0.75 0.75 0.76 0.75 0.72 0.67 0.62 0.58 0.54 0.50 0.48 0.46 0.44 0.42 0.41 0.40 0.39 0.37 0.35 0.34 0.34 0.33 0.33 0.33 0.33"}, "peaks_in_eV_(and_Mb)": {"r²SCAN, whole hole": "534.6 (0.90)", "r²SCAN, half a hole": "537.3 (0.96)", "LAK, whole hole": "534.5 (0.88)"}, "edge_eV": {"r²SCAN, whole hole": 531.8, "r²SCAN, half a hole": 531.59, "LAK, whole hole": 531.72}, "mean_energy_eV": {"r²SCAN, whole hole": 538.58, "r²SCAN, half a hole": 538.77, "LAK, whole hole": 538.53}}}